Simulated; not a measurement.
{"formula": "Zr4Ir2N", "space_group": "Fd-3m", "property": "plasma frequency and Fermi velocity", "method": {"name": "r²SCAN", "program": "The DFT code and BoltzTraP2 26.3.1", "known_error": "In our tests on 28 metals, its plasma frequencies missed the measured ones by 13% in the median and were mostly too high, most of all in the magnets Fe and FeSn, at 1.7 and 2.6 times the measured."}, "notes": ["BoltzTraP2 interpolated the bands from 2024 irreducible k-points. The sums over the Fermi surface are at 300 K, without spin–orbit coupling. The plasma frequency is Drude's, unscreened. All electrons are taken to have one mean free path λ, which isn't calculated. Correlations that make electrons heavier are left out."], "structure": {"origin_choice": 2, "cell": {"a": 12.423}, "sites": [["Zr", "16c", 0, 0, 0], ["Zr", "48f", 0.4414, 0.125, 0.125], ["Ir", "32e", 0.2159, 0.2159, 0.2159], ["N", "16d", 0.5, 0.5, 0.5]], "relaxed_in": "r²SCAN", "starting_structure": "a calculated one from the Materials Project"}, "values": {"plasma_frequency_eV": 2.15, "rms_fermi_velocity_1e5_m_per_s": 2.09, "resistivity_times_mean_free_path_1e-16_ohm_m2": 23.9}, "ground_state": {"method": "r²SCAN", "program": "dft", "energy_above_hull_meV_per_atom": 0, "magnetic_order": "none"}, "notes_on_the_results": {"notes": ["On their own k-mesh, these sums have 0.69 states per eV and atom at the Fermi level."]}, "run_times": {"this_property": ["r²SCAN single point with band energies, 17 runs (28 atoms, 5×5×5 k-mesh): from 14 s (bands at 16 k-points) to 4.7 min (bands at 506 k-points) on 16 vCPUs, summing to 24 min.", "BoltzTraP2, band interpolation and Boltzmann transport, 7 runs (28 atoms, 9 bands): from 3 s (22 irreducible k-points) to 67 s (2,024 irreducible k-points) on 4 vCPUs (Intel Xeon), summing to 1.8 min.", "Together these used 6.4 vCPU-hours."]}}